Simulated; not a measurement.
{"formula": "AuInGeSe3", "space_group": "Cmcm", "property": "effective masses", "method": {"name": "r²SCAN without spin–orbit coupling or phonons, as the bare bands' conductivity masses, averaged over each edge's carriers at 300 K", "program": "The DFT code and BoltzTraP2 26.3.1", "known_error": "In our tests against HSE06 with spin–orbit coupling, r²SCAN's mean masses were 8% off for the electrons of 12 semiconductors and 13% off for the holes of nine, which were mostly too light."}, "notes": ["A carrier's mass is the harmonic mean over directions.", "The distance to the next band is the least at one k-point, among the states within 0.1 eV of the edge.", "Spin–orbit coupling on its heavy atoms can change the masses markedly.", "Coordinates of k are in the reciprocal axes of the conventional cell."], "values": {"electron_mass_mₑ": 0.3, "electron_masses_by_direction_mₑ": {"along a": 0.17, "along c": 0.44, "along b": 0.49}, "electron_density_of_states_mass_mₑ": 0.32, "effective_density_of_conduction_states_at_300_K_per_cm3": 4.5e+18, "conduction_bottom_at": "Γ", "distance_to_the_next_conduction_band_eV": 0.29, "hole_mass_mₑ": 0.54, "hole_masses_by_direction_mₑ": {"along b": 0.29, "along a": 0.86, "along c": 1.1}, "hole_density_of_states_mass_mₑ": 0.94, "effective_density_of_valence_states_at_300_K_per_cm3": 2.3e+19, "valence_top_at": "near k = (0, 0, 0.17)", "distance_to_the_next_valence_band_eV": 0.35}, "structure": {"cell": {"a": 3.937, "b": 13.901, "c": 10.596}, "sites": [["Au", "4c", 0, 0.3313, 0.25], ["In", "4a", 0, 0, 0], ["Ge", "4c", 0, 0.6867, 0.25], ["Se", "4c", 0, 0.0598, 0.25], ["Se", "8f", 0, 0.3641, 0.0218]], "relaxed_in": "r²SCAN", "starting_structure": "a calculated one from the Open Quantum Materials Database"}, "ground_state": {"method": "r²SCAN", "program": "dft", "energy_above_hull_meV_per_atom": 101, "magnetic_order": "none"}, "notes_on_the_results": {"notes": ["The remaining notes are on the crystal's structure and ground state.", "At its size, the gap in r²SCAN is typically 20 to 40% too narrow, by our tests, and can be under half the real one."]}, "run_times": {"this_property": ["r²SCAN single point with band energies, 6 runs (12 atoms, 96 k-points): from 11 s (bands at 48 k-points) to 37 s (bands at 320 k-points) on 16 vCPUs (AMD EPYC), summing to 2.1 min.", "r²SCAN single point with band energies (12 atoms, 96 k-points, bands at 1 k-point): 16 s on 4 vCPUs (AMD EPYC).", "BoltzTraP2, band interpolation and Boltzmann transport (12 atoms, 4 bands, 716 irreducible k-points): 13 s on 4 vCPUs (AMD EPYC).", "Together these used 36 vCPU-minutes."]}}